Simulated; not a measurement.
{"formula": "KLuZnS3", "space_group": "Cmcm", "property": "refractive index and optical absorption", "method": {"name": "r²SCAN by independent particles, moved to HSE06's gap, without excitons, local fields, phonons or spin–orbit coupling", "program": "dft", "known_error": "In our tests on 54 crystals with direct gaps over 1.2 eV, it missed the refractive index measured below the gap by 3% on average, while Abbe numbers were about a quarter too high, and absorption near the edge was often only half the measured."}, "notes": ["The onsets share the error of HSE06's gap. In our tests on 150 semiconductors to which it gave 1 to 4 eV, HSE06 missed the measured gap by 0.3 eV on average, and was up to about 1 eV too narrow in ionic ones.", "Coordinates of k are in the reciprocal axes of the conventional cell.", "The remaining notes are on the crystal's structure and ground state.", "The gap in r²SCAN is typically 20 to 30% too narrow, by our tests."], "values": {"refractive_index_at_long_wavelengths": 2.17, "electronic_permittivity": 4.69, "refractive_index_at_589_nm": 2.25, "refractive_index_at_589_nm_by_polarisation": {"along a": 2.29, "along b": 2.17, "along c": 2.29}, "birefringence_at_long_wavelengths": 0.105, "birefringence_at_589_nm": 0.123, "abbe_number": 20, "onset_of_direct_absorption_at_1_per_μm_eV": 3.87, "onset_above_band_gap_eV": 0.14, "onset_of_direct_absorption_at_10_per_μm_eV": 4.48, "direct_absorption_at_589_nm_per_μm": 0, "efficiency_of_an_ideal_solar_cell_0.5_μm_thick_by_direct_absorption_percent": 0.1}, "structure": {"cell": {"a": 3.909, "b": 14.151, "c": 10.351}, "sites": [["K", "4c", 0, 0.2562, 0.25], ["Lu", "4a", 0, 0, 0], ["Zn", "4c", 0, 0.5378, 0.25], ["S", "4c", 0, 0.9389, 0.25], ["S", "8f", 0, 0.3777, 0.5612]], "relaxed_in": "r²SCAN", "starting_structure": "a calculated one from the Open Quantum Materials Database"}, "ground_state": {"method": "r²SCAN", "program": "dft", "energy_above_hull_meV_per_atom": 28, "magnetic_order": "none"}, "notes_on_the_results": {"notes": ["Every transition is moved up by 0.63 eV, which makes the least direct gap 3.83 eV, as in HSE06. The band gap in HSE06 is 3.73 eV, and without phonons nothing is absorbed between the two.", "The transition across r²SCAN's least direct gap, at the zone-boundary point k = (0, 1, 0), is weak: its Kane energy 2|p|²/m is 0.95 eV, as a mean over polarisations (2.9 along a, 0.00 along b and 0.00 along c). The first transition at that point whose mean Kane energy is 1 eV or more lies 0.78 eV higher.", "Some polarisation reaches 1 per μm at 3.83 eV, and at 4.03 eV all of them do, a spread of 0.20 eV. By axis, it is first reached at 3.83 eV along a, 4.03 eV along b and 4.01 eV along c.", "Up to 11 eV, the mean ε₂, smoothed by 0.1 eV, has peaks of 8.8 at 5.5 eV, 7.1 at 6.2 eV, 7.0 at 7.6 eV and 7.1 at 8.4 eV."]}, "run_times": {"this_property": ["HSE06 single point with band energies (12 atoms, 24 k-points, bands at 3 k-points): 26 s on 16 vCPUs (Intel Xeon).", "r²SCAN single point with independent-particle optics (12 atoms, 81 k-points, 127 bands, k·p interpolation between the k-points): 58 s on 4 vCPUs (AMD EPYC).", "r²SCAN single point with independent-particle optics (12 atoms, 81 k-points, 1 k-point for the optics, 34 empty bands): 15 s on 4 vCPUs (AMD EPYC).", "Together these used 12 vCPU-minutes."]}}